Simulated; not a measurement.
{"formula": "RaCuO2", "space_group": "Cmcm", "property": "band gap", "method": {"name": "HSE06, without phonons or spin–orbit coupling, but for the values that name the coupling", "program": "dft", "known_error": "In our tests on nine magnetic oxides of copper, HSE06's gap was always wider than the measured one, by 1.4 eV on average."}, "notes": ["Whether the gap is direct is judged in the zone of the magnetic cell, which is twice as large as the crystal's primitive cell and folds its bands.", "Excitations within a partly filled d shell can absorb light far below this gap.", "That is with the moments along c, and is only an estimate, since a magnet's band edges may be other states in the two methods.", "The remaining notes are on the crystal's structure and ground state.", "Nearly all the compounds of Ra from which the hull is built are copies of like elements' compounds, so a missing competing phase is likelier than usual.", "r²SCAN can choose the wrong magnetic order, or give one to a crystal that really has none."], "values": {"band_gap_eV": 2.8, "gap_type": "indirect", "least_direct_gap_eV": 3.14, "band_gap_with_spin_orbit_eV": 2.79, "sizes_of_the_largest_moments_within_atomic_spheres_μB": {"Cu": 0.64}}, "structure": {"cell": {"a": 4.151, "b": 16.72, "c": 4.071}, "sites": [["Ra", "4c", 0, 0.1624, 0.25], ["Cu", "4c", 0, 0.4396, 0.25], ["O", "4c", 0, 0.3269, 0.25], ["O", "4c", 0, 0.5512, 0.25]], "relaxed_in": "r²SCAN", "starting_structure": "a guess, made by putting other elements into another crystal's structure, with its cell estimated from like compounds, by learned potentials and a fit to DFT's volumes"}, "ground_state": {"method": "r²SCAN", "program": "dft", "energy_above_hull_meV_per_atom": 0, "band_gap_eV": 0.92, "band_gap_with_spin_orbit_eV": 0.91, "magnetic_order": "antiferromagnetic"}, "notes_on_the_results": {"notes": ["The gap with spin–orbit coupling is HSE06's, less the 0.01 eV that the coupling takes from the gap in r²SCAN on this structure."]}, "run_times": {"this_property": ["HSE06 single point with band energies (16 atoms, 30 k-points, bands at 5 k-points, spin-polarised): 60 s on 32 vCPUs (Intel Xeon)."]}}